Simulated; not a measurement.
{"formula": "CuAlCr4S8", "space_group": "F-43m", "property": "relaxed structure and formation energy", "method": {"name": "r²SCAN", "program": "dft", "known_error": "On compounds other than oxides and halides in our tests, it missed measured formation enthalpies by 0.06 eV per atom and volumes by 1.6% on average. Its competing phases and elements may have used any of our builds. Put on one zero, their energies agreed within 0.13 meV per atom in nine of ten, but about one magnetic run in fifty ended in another state."}, "notes": ["A learned potential took the relaxation's first steps, and DFT finished it. No distortion of lower symmetry was looked for, except any that an order of spins or orbitals brings, so the crystal may be unstable against one.", "The hull is built from a list of measured and predicted phases of these elements, in the same method. Most of those were relaxed by a learned potential and then loosely by DFT, which in a few left the potential's cell as it was.", "In our tests the cohesive energies of 22 transition metals missed by 0.4 eV per atom on average, and a compound carries its elements' errors in proportion.", "A label such as S1 counts that element's sites, in the structure's order.", "Our list of phases has no other structure of this formula, so none was compared.", "The relaxed crystal is itself among the listed phases, one from the Materials Project.", "Its gap is called direct or indirect in the zone of the magnetic cell, which is twice as large as the crystal's primitive cell and folds its bands.", "r²SCAN can choose the wrong magnetic order, or give one to a crystal that really has none."], "caution": "Some of these results are doubtful; see the notes after them.", "structure": {"cell": {"a": 9.936}, "sites": [["Cu", "4a", 0, 0, 0], ["Al", "4c", 0.25, 0.25, 0.25], ["Cr", "16e", 0.6281, 0.6281, 0.6281], ["S", "16e", 0.3819, 0.3819, 0.3819], ["S", "16e", 0.8667, 0.8667, 0.8667]], "relaxed_in": "r²SCAN", "before_relaxation": {"source": "a calculated one from the Materials Project", "space_group": "F-43m", "cell": {"a": 9.981}, "sites": [["Cu", "4a", 0, 0, 0], ["Al", "4c", 0.25, 0.25, 0.25], ["Cr", "16e", 0.6286, 0.6286, 0.6286], ["S", "16e", 0.3829, 0.3829, 0.3829], ["S", "16e", 0.8663, 0.8663, 0.8663]]}}, "values": {"formation_energy_eV_per_atom": -1.068, "energy_above_hull_meV_per_atom": 0, "cohesive_energy_eV_per_atom": 4.29, "band_gap_eV": 1.33, "gap_is_direct": true, "least_direct_gap_eV": 1.33, "density_g_per_cm3": 3.76, "volume_Å3_per_atom": 17.52, "magnetic_order": "antiferromagnetic", "kind_of_order_is_decided_in_this_method": true, "net_moment_μB_per_formula_unit": 0.0, "dimensions_of_bonding": 3, "is_polar": false, "nearest_neighbours_Å": {"Al–S": 2.27, "Cu–S": 2.29, "Cr–S": 2.37}, "neighbours": {"Cu": "4 S at 2.29 Å [CuS₄ tetrahedron]", "Al": "4 S at 2.27 Å [AlS₄ tetrahedron]", "Cr": "6 S (3 at 2.37 and 3 at 2.45 Å) [CrS₆ octahedron, angles 85 to 94°]", "S1": "1 Al at 2.27 Å and 3 Cr at 2.45 Å", "S2": "1 Cu at 2.29 Å and 3 Cr at 2.37 Å"}, "shortest_distances_of_other_pairs_Å": {"Cr–Cr": 3.43}, "lowest_mixture_of_other_formulas": [{"formula": "CuAl2Cr3S8", "space_group": "R3m", "share_of_atoms": 0.5, "formation_energy_eV_per_atom": -1.099, "structure_is_from": "the Materials Project"}, {"formula": "Cr2S3", "space_group": "R-3", "share_of_atoms": 0.357, "formation_energy_eV_per_atom": -1.044, "structure_is_from": "the Materials Project"}, {"formula": "CuCr2S4", "space_group": "Fd-3m", "share_of_atoms": 0.125, "formation_energy_eV_per_atom": -0.89, "structure_is_from": "the Materials Project"}, {"formula": "Cu", "share_of_atoms": 0.018}], "energy_above_that_mixture_meV_per_atom": -35}, "notes_on_the_results": {"notes": ["Through its 4 S, Cu shares corners with 12 Cr. Through its 4 S, Al shares corners with 12 Cr. Through its 6 S, Cr shares edges with 6 Cr, and corners with 3 Cu and 3 Al.", "The formation energy is relative to fcc Cu, fcc Al, antiferromagnetic bcc Cr and orthorhombic S₈.", "Without a U, the gap in r²SCAN of a compound with moments on an open d shell can be several times too narrow."]}, "run_times": {"relaxation_and_ground_state": ["The learned potential PET-OMat, first guess at the structure, which DFT may not use (14 atoms): 8 s on 4 vCPUs (AMD EPYC).", "r²SCAN single point, 9 runs: from 9 s (14 atoms, 4×4×4 k-mesh, light settings) to 33 s (28 atoms, 32 k-points, spin-polarised, light settings) on 4 vCPUs (AMD EPYC), summing to 2.9 min.", "r²SCAN single point, 3 runs (28 atoms, spin-polarised): from 12 s (32 k-points, light settings) to 30 s (108 k-points) on 16 vCPUs (AMD EPYC), summing to 64 s.", "r²SCAN relaxation, 3 runs (spin-polarised): from 13 s (14 atoms, 5×5×5 k-mesh, 6 steps) to 30 s (28 atoms, 36 k-points, 5 steps) on 16 vCPUs (AMD EPYC), summing to 62 s.", "r²SCAN single point with band energies, 4 runs (28 atoms, 108 k-points, spin-polarised): from 25 s (bands at 3 k-points) to 49 s (bands at 33 k-points) on 16 vCPUs (AMD EPYC), summing to 2.5 min.", "Together these used 85 vCPU-minutes."]}}